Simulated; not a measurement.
{"what": "the Ge 2p XPS line at a defect", "defect": "interstitial H", "place": "4.2 Å into the Ge from interface 1, Ge(001) under GeO₂", "stack": "GeO₂ on Ge(001)", "series": ["XPS lines: interstitial H in a stack of GeO₂ on Ge(001), by its depth at interface 1, Ge(001) under GeO₂"], "model": "The clean cell has 193 atoms and is 11.4 × 11.4 Å in the plane. It repeats 18 Å of Ge and 11 Å of amorphous GeO₂, with no vacuum. In the plane the Ge has r²SCAN's lattice constant (a = 5.677 Å). The film is one small, fully bonded network of about 3.6 g/cm³, which stands in for the glass. The channel's atoms with one, two and three bonds to O number 4, 4 and 0 at interface 1, and 1, 4 and 3 at interface 2. The cell is one of 48 networks that were annealed by switching bonds under a model of springs, with six H atoms on chosen sorts of site. The learned potential PET-MAD relaxed the lowest, and r²SCAN chose among eight for a low energy, a clean gap, a small field in the channel and a usual density. The cell was aged until 47 anneals and pushes with PET-MAD proposed nothing that r²SCAN put 0.01 eV lower. r²SCAN then relaxed its atoms and its period. A real interface has many local structures, and this is only one.", "method": "XPS binding energies by ΔSCF in VASP 6.6.1, with plane waves to 420 eV and PAW potentials, in the screened hybrid HSE06, the meta-GGA r²SCAN and the GGA PBEsol, each self-consistent. A binding energy is the total energy with one core electron taken from one atom, less the ground state's, with the atoms held. The valence electrons relax about the hole. The hole is spherical and has no spin, and the other core electrons are frozen, so there are no multiplets, spin–orbit splittings, satellites or widths. The structures were relaxed beforehand in our DFT code's HSE06. The runs have the one k-point (¼, ¼, ¼). The electron leaves the cell, and the hole's periodic images are removed by this study's own solution of Komsa and Pasquarello's model, with the layers' calculated optical permittivities. That leaves a lone hole at its nearest interface, with the thick layer on each side going on for ever, and with any layer of under 8.5 Å between them as it is. No layer has free carriers. The defect has the lowest form that a search found near its site, from starts that were built by rule or proposed by learned potentials. It's named as it was built, and its bonds show what it became. Only a few of the added and near atoms have a hole. Most near ones were picked for a bond to an added atom or for the largest change of their potential in our DFT code, so they aren't typical. Each charge has the spin that a search for lower electronic states found in our DFT code, and keeps it with the hole. Of the charges that stayed at the defect, those given are up to three that HSE06 has lowest as the Fermi level crosses the gap of Ge, with the one at its top, and the neutral one of a bare O vacancy. None under −4 was tried, and those over +4 only for some impurities and added protons. The defect's own images are removed by that model too, with static permittivities, and its cell is lined up with the clean stack at the far atoms. The PAW files are Ge_d_GW, H and O. VASP's warning from BRMIX comes once, as a charged cell's run starts from neutral atoms' densities, and is harmless there. Where mixing didn't settle, a run went on by direct minimisation, and any error from FEXCP is that first try's.", "known_errors": "Against measurements, this study's HSE06 values (r²SCAN's at metals) were off on average by 0.32 eV (28.4%) in 55 shifts of atoms at interfaces or defects (with the right sign in 50 of the 51 of 0.3 eV or more), 0.33 eV (12.1%) in 16 shifts between layers (with the right sign in 16 of the 16 of 0.3 eV or more) and 0.42 eV (42% of a typical shift of 1 eV) in 38 lines counted from another element's or from a metal's Fermi level. Our marks are 25% with nine right signs in ten for each of the first two groups, and 0.5 eV for the third. By those, the first misses. Without GeO₂'s values, whose miss led us to change Ge's PAW file, the first group was 0.29 eV (26.6%) off, and the first misses. 49 more measured values have no calculated one. A measured peak's assignment to a bonding is itself often inferred, and some were measured on another shell, as Ga's and Ge's 3d. Of the shifts in the first two groups, Ge's 5 were 0.70 eV (39%) off, too small. As a test of the frozen core, HSE06's shifts between gas molecules were set against all-electron ΔSCF in PySCF: Ge 2p was, on average over 4 shifts, 0.04 eV (1%) too large. In r²SCAN, a cell of twice the area moved six shifts in three clean stacks by up to 0.04 eV (4% of a shift of 1 eV), and a 4 × 4 mesh of k-points by up to 0.01. A shift between two layers includes this model's interface dipole. Its error can only be judged from the band offsets, which have the functional's own error too. In our DFT code's HSE06 its barrier for holes from Ge into amorphous GeO₂, as a mean over its interfaces, is 0.64 eV (16%) under the median of 3 laboratories' measurements, which span 0.9 eV. Over this study's defects the size checks average 0.02, 0.03 and 0.07 eV at charges 0, ±1 and ±2 (about 9, 3 and 6% of the initial-state changes), though far-reaching forms have none. At ±3 and ±4, where few have one, the correction for the defect's images averages 0.4 eV (25%). No higher charge has one, so those are the least sure. ", "notes": ["A hole and its periodic images can pull an empty level under the filled ones, and the lowest state then has electrons in that level, which sudden photoemission need not put there. Where that happened or was likely, or the run didn't settle, the value is instead that of the state which direct minimisation reaches from the ground state's orbitals, with no empty bands, of which VASP warns. That is so in HSE06 and r²SCAN for Ge125 in the clean stack, and in PBEsol for Ge124 in the clean stack.", "No value is given where the hole pulls an empty level under the filled ones, and draws electrons into it, which sudden photoemission need not do. That is so in PBEsol for Ge125 in the clean stack, and in r²SCAN and PBEsol for Ge74 in charge +1.", "No value is given where it wasn't run, as r²SCAN's hole had drawn electrons into an empty level. That is so in HSE06 for Ge74 in charge +1."], "conventions": "A shift is positive where the binding energy is higher, and counts from a layer's mean line in the clean stack: Ge 2p from that of the Ge. A mean line is that of the layer's regular inner atoms, with their mean initial state and the mean screening of up to three of them. A shift's initial-state part is that of the core's Kohn–Sham level in the ground state, and its final-state part is the rest, which comes from how the hole is screened. Each binding energy is calculated as a difference from the same line in a gas. A shift uses no measured value. The valence edge of Ge is its bulk's, at the layer's middle in the clean stack, in each functional's own bands, and a crystal's includes spin–orbit coupling. Its distance from this cell's last filled level is our DFT code's, with r²SCAN's for PBEsol. A measurement from the Fermi level is higher by that level's height over the edge. An IAO charge is an atom's charge in our DFT code's intrinsic atomic orbitals, in HSE06, without the hole. Atoms keep their numbers in the clean stack. A depth counts from the plane that divides two layers, which an interface's own atoms can lie on either side of. Both interfaces are Ge(001) under GeO₂. Added atoms follow the last. A change is an atom's binding energy with the defect, less its own in the clean stack. Places in Å count from the defect's centre, with z across the layers. A size check is what a cell of twice the area, relaxed again, would add to a line's initial-state part, going by the potential at that atom in our DFT code's HSE06. The values don't include it.", "mean_lines_of_the_clean_stack": [{"line": "Ge 2p", "layer": "Ge", "inner_atoms": 65, "of_which_a_hole_counts_in_the_mean": 1, "shift_eV": "the zero", "Ge 2p binding energy from the valence edge of Ge, less that of gaseous GeH₄ from the vacuum, eV": {"HSE06": -7.53, "r²SCAN": -7.45, "PBEsol": -7.22}, "standard_deviation_of_their_initial_state_shifts_in_PBEsol_eV": 0.04, "slope_of_the_layer's_initial_state_shifts_along_z_in_PBEsol_eV_per_nm": -0.03, "part of the line that is screening by the other layers, in the continuum model, eV": 0.02}, {"line": "Ge 2p", "layer": "amorphous GeO₂", "inner_atoms": 11, "of_which_a_hole_counts_in_the_mean": 3, "shift_eV": {"HSE06": 2.38, "r²SCAN": 2.33, "PBEsol": 2.14}, "Ge 2p binding energy from the valence edge of Ge, less that of gaseous GeH₄ from the vacuum, eV": {"HSE06": -5.15, "r²SCAN": -5.12, "PBEsol": -5.09}, "standard_deviation_of_their_initial_state_shifts_in_PBEsol_eV": 0.16, "slope_of_the_layer's_initial_state_shifts_along_z_in_PBEsol_eV_per_nm": -0.06, "part of the line that is screening by the other layers, in the continuum model, eV": -0.22}], "the_same_atoms_in_the_clean_stack": [{"atom": "Ge74", "place": "3.5 Å into the Ge from interface 1", "bonds_angstrom": {"Ge82": 2.477, "Ge68": 2.481, "Ge65": 2.482, "Ge83": 2.509}, "iao_charge": 0.0, "Ge 2p shift, eV": {"HSE06": 0.11, "r²SCAN": 0.09, "PBEsol": 0.07}, "parts_of_PBEsol's_shift_eV": {"initial_state": 0.06, "final_state": 0.01}}, {"atom": "Ge83", "place": "2.0 Å into the Ge from interface 1", "bonds_angstrom": {"Ge89": 2.46, "Ge75": 2.497, "Ge92": 2.501, "Ge74": 2.509}, "iao_charge": -0.06, "Ge 2p shift, eV": {"HSE06": 0.03, "r²SCAN": 0.0, "PBEsol": -0.02}, "parts_of_PBEsol's_shift_eV": {"initial_state": -0.01, "final_state": -0.01}}], "with_the_defect": [{"charge": "+1", "net_spin_moment_mu_B": 0, "Fermi levels at which our DFT code's HSE06 has it lowest of the charges that stayed at the defect, in eV over the valence edge of Ge where that layer comes nearest, in a gap of 0.67 eV": [0.0, 0.35], "place": "4.1 Å into the Ge from interface 1", "new_bonds_angstrom": {"Ge68–H194": 1.69, "Ge74–H194": 1.66}, "broken_bonds_angstrom": {"Ge68–Ge74": 3.34}, "atoms_with_a_hole": [{"atom": "Ge74", "which": "bonded to the added H", "place": "3.2 Å into the Ge from interface 1", "bonds_angstrom": {"H194": 1.664, "Ge82": 2.47, "Ge65": 2.48, "Ge83": 2.489}, "iao_charge": 0.18, "size_check_eV": -0.01}, {"atom": "Ge83", "which": "3.2 Å from the defect's centre", "place": "2.0 Å into the Ge from interface 1", "bonds_angstrom": {"Ge89": 2.451, "Ge74": 2.489, "Ge92": 2.498, "Ge75": 2.5}, "iao_charge": -0.06, "Ge 2p shift, eV": {"HSE06": 0.36, "r²SCAN": 0.3, "PBEsol": 0.23}, "parts_of_PBEsol's_shift_eV": {"initial_state": 0.27, "final_state": -0.04}, "change_eV": {"HSE06": 0.33, "r²SCAN": 0.3, "PBEsol": 0.25}, "parts_of_PBEsol's_change_eV": {"initial_state": 0.28, "final_state": -0.03}, "size_check_eV": -0.01}], "near_atoms_angstrom": {"H194": [0.0, 0.0, 0.0], "Ge74": [-0.91, 1.06, 0.91], "Ge68": [0.95, -0.82, -1.14], "Ge79": [2.16, -2.11, 0.53], "Ge83": [-2.19, -0.66, 2.18], "Ge65": [-2.09, 2.23, -0.93], "Ge82": [0.88, 2.27, 2.09], "Ge60": [-0.69, -2.06, -2.46], "Ge61": [2.17, 0.86, -2.43], "Ge84": [0.58, -3.39, 1.99], "Ge75": [-3.44, -2.02, 0.49], "Ge87": [3.63, -0.55, 1.67], "Ge93": [2.35, 0.7, 3.28], "Ge67": [-2.09, -3.42, -0.98], "Ge92": [-0.72, -2.01, 3.68], "Ge57": [-3.48, 0.79, -2.36], "Ge77": [2.18, 3.67, 0.5]}, "PBEsol's initial-state changes of the near atoms' lines, with no hole, eV": {"Ge74 2p": 0.62, "Ge68 2p": 0.64, "Ge79 2p": 0.29, "Ge83 2p": 0.28, "Ge65 2p": 0.27, "Ge82 2p": 0.29, "Ge60 2p": 0.28, "Ge61 2p": 0.29, "Ge84 2p": 0.23, "Ge75 2p": 0.24, "Ge87 2p": 0.24, "Ge93 2p": 0.26, "Ge67 2p": 0.23, "Ge92 2p": 0.25, "Ge57 2p": 0.22, "Ge77 2p": 0.23}}, {"charge": "−1", "net_spin_moment_mu_B": 0, "Fermi levels at which our DFT code's HSE06 has it lowest of the charges that stayed at the defect, in eV over the valence edge of Ge where that layer comes nearest, in a gap of 0.67 eV": [0.35, 0.67], "place": "5.0 Å into the Ge from interface 1", "new_bonds_angstrom": {"Ge74–H194": 1.62}, "broken_bonds_angstrom": {"Ge74–Ge83": 3.06}, "atoms_with_a_hole": [{"atom": "Ge74", "which": "bonded to the added H", "place": "3.9 Å into the Ge from interface 1", "bonds_angstrom": {"H194": 1.616, "Ge68": 2.438, "Ge65": 2.439, "Ge82": 2.445}, "iao_charge": 0.06, "Ge 2p shift, eV": {"HSE06": -0.44, "r²SCAN": -0.43, "PBEsol": -0.4}, "parts_of_PBEsol's_shift_eV": {"initial_state": -0.46, "final_state": 0.06}, "change_eV": {"HSE06": -0.55, "r²SCAN": -0.52, "PBEsol": -0.47}, "parts_of_PBEsol's_change_eV": {"initial_state": -0.52, "final_state": 0.05}, "size_check_eV": -0.03}, {"atom": "Ge83", "which": "4.7 Å from the defect's centre", "place": "2.1 Å into the Ge from interface 1", "bonds_angstrom": {"Ge89": 2.48, "Ge92": 2.499, "Ge75": 2.543}, "bond_angles_degrees": [87, 105, 108], "iao_charge": -0.21, "Ge 2p shift, eV": {"HSE06": -0.83, "r²SCAN": -0.82, "PBEsol": -0.72}, "parts_of_PBEsol's_shift_eV": {"initial_state": -0.73, "final_state": 0.01}, "change_eV": {"HSE06": -0.86, "r²SCAN": -0.82, "PBEsol": -0.71}, "parts_of_PBEsol's_change_eV": {"initial_state": -0.73, "final_state": 0.02}, "size_check_eV": -0.04}], "near_atoms_angstrom": {"H194": [0.0, 0.0, 0.0], "Ge74": [-0.89, -0.89, 1.01], "Ge61": [1.51, -1.34, -1.55], "Ge58": [-1.31, 1.55, -1.53], "Ge77": [1.6, 1.55, 1.37], "Ge65": [-2.77, 0.12, -0.17], "Ge68": [0.14, -2.8, -0.12], "Ge69": [2.89, 0.18, -0.23], "Ge82": [0.29, 0.1, 2.9], "Ge66": [0.12, 2.94, -0.06], "Ge50": [0.08, 0.09, -2.94], "Ge73": [-4.14, 1.47, 1.29], "Ge90": [-0.98, 1.85, 4.1], "Ge60": [-1.3, -4.15, -1.57], "Ge78": [4.32, -1.24, 1.08], "Ge57": [-4.15, -1.34, -1.55], "Ge79": [1.47, -4.22, 1.35], "Ge83": [-2.58, -2.62, 2.89]}, "PBEsol's initial-state changes of the near atoms' lines, with no hole, eV": {"Ge74 2p": -0.52, "Ge61 2p": -0.25, "Ge58 2p": -0.25, "Ge77 2p": -0.24, "Ge65 2p": -0.25, "Ge68 2p": -0.26, "Ge69 2p": -0.18, "Ge82 2p": -0.26, "Ge66 2p": -0.17, "Ge50 2p": -0.15, "Ge73 2p": -0.15, "Ge90 2p": -0.16, "Ge60 2p": -0.15, "Ge78 2p": -0.18, "Ge57 2p": -0.15, "Ge79 2p": -0.17}}], "agreement_of_the_functionals_on_the_changes": {"margin": 0.1, "all methods": {"on_each_atom's_sign": {"agree": 3, "disagree": 0}, "on_each_pair's_order": {"agree": 3, "disagree": 0}}, "r²SCAN against HSE06": {"on_each_atom's_sign": {"agree": 3, "disagree": 0}, "on_each_pair's_order": {"agree": 3, "disagree": 0}, "mean_difference": 0.0133, "mean_absolute_difference_as_percent_of_the_mean_size": 5.7, "mean_absolute_difference_in_changes_between_atoms_as_percent_of_their_mean_size": 5.9}, "PBEsol against HSE06": {"on_each_atom's_sign": {"agree": 3, "disagree": 0}, "on_each_pair's_order": {"agree": 3, "disagree": 0}, "mean_difference": 0.05, "mean_absolute_difference_as_percent_of_the_mean_size": 17.8, "mean_absolute_difference_in_changes_between_atoms_as_percent_of_their_mean_size": 19.3}}, "median minutes for one hole on 32 CPUs, with each functional starting from the last one's orbitals": {"PBEsol": 6.7, "r²SCAN": 9.8, "HSE06": 69.8}, "run_times": ["single points of the ground state in VASP, in PBEsol, then r²SCAN, then HSE06, 3 runs (193 to 194 atoms): 3,483 to 6,441 s each on 32 vCPUs (AMD EPYC).", "single points with a core hole in VASP, in PBEsol, then r²SCAN, then HSE06, 9 runs (193 to 194 atoms): 3,879 to 19,117 s each on 32 vCPUs (AMD EPYC, Intel Xeon).", "single points in VASP, with no result as it passed its time limit: 43,204 s on 32 vCPUs (AMD EPYC).", "single points with a core hole and no empty bands in VASP, from PBEsol's ground state, in PBEsol, then r²SCAN, then HSE06, 2 runs (193 atoms): 17,667 to 20,409 s each on 32 vCPUs (AMD EPYC).", "single points with a core hole and no empty bands in VASP, from PBEsol's ground state, in PBEsol (193 atoms): 688 s on 32 vCPUs (AMD EPYC).", "single points with a core hole in VASP, in PBEsol, then r²SCAN (194 atoms): 906 s on 32 vCPUs (AMD EPYC)."]}